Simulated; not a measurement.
{"formula": "ScTi2O5", "space_group": "Cc", "property": "electric field gradients and quadrupole couplings", "method": {"name": "r²SCAN+U (U = 1.4 eV on Ti)", "program": "dft", "known_error": "In our tests on 74 crystals, none a known magnet or with a U, 83 quadrupole couplings lay typically 10% from the measured ones, but small ones can be far off, and in four salts with nearly degenerate d orbitals Fe's Mössbauer splittings were mostly 1.6 to 3 times too large."}, "notes": ["The gradients are for atoms at rest. Vzz is the tensor's principal value of largest size. A coupling is the size of eQVzz/h, for the isotope's tabulated quadrupole moment Q (Stone, IAEA, INDC(NDS)-0833, 2021). A site's number counts its element's sites in the structure's order.", "The gradients are those of the magnetic state, whose order, uneven filling of the orbitals or slight distortion can give a site a gradient or an asymmetry that the structure's symmetry forbids. Where it makes a site's atoms differ, the largest is given. An NQR line leaves out the hyperfine field of that order, which would split it.", "The remaining notes are on the crystal's structure and ground state.", "r²SCAN+U can choose the wrong magnetic order, or give one to a crystal that really has none.", "A U can give moments to a compound with one d electron that really has none, as it does the metal SrVO₃, and VO₂, whose ions really pair.", "With a U, an order of the d orbitals can distort a crystal far more than it really does."], "caution": "Some of these results are doubtful; see the notes after them.", "values": {"sites": {"Sc": {"Vzz_1e21_V_per_m2": -2.6, "asymmetry": 0.45, "Vzz_axis": "at 41° to its shortest bond (to O)", "isotope": "45Sc", "quadrupole_coupling_size_MHz": 13.8, "highest_NQR_line_MHz": 2.9}, "Ti1": {"Vzz_1e21_V_per_m2": 6.27, "asymmetry": 0.23, "isotope": "49Ti", "quadrupole_coupling_size_MHz": 37.4, "highest_NQR_line_MHz": 7.98}, "Ti2": {"Vzz_1e21_V_per_m2": 2.52, "asymmetry": 0.87, "isotope": "49Ti", "quadrupole_coupling_size_MHz": 15.0, "highest_NQR_line_MHz": 2.96}, "O1": {"Vzz_1e21_V_per_m2": -2.14, "asymmetry": 0.95, "isotope": "17O", "quadrupole_coupling_size_MHz": 1.32, "highest_NQR_line_MHz": 0.353}, "O2": {"Vzz_1e21_V_per_m2": -1.52, "asymmetry": 0.67, "isotope": "17O", "quadrupole_coupling_size_MHz": 0.942, "highest_NQR_line_MHz": 0.263}, "O3": {"Vzz_1e21_V_per_m2": 1.83, "asymmetry": 0.86, "isotope": "17O", "quadrupole_coupling_size_MHz": 1.13, "highest_NQR_line_MHz": 0.307}, "O4": {"Vzz_1e21_V_per_m2": 2.7, "asymmetry": 0.58, "isotope": "17O", "quadrupole_coupling_size_MHz": 1.67, "highest_NQR_line_MHz": 0.474}, "O5": {"Vzz_1e21_V_per_m2": -3.21, "asymmetry": 0.37, "isotope": "17O", "quadrupole_coupling_size_MHz": 1.99, "highest_NQR_line_MHz": 0.581}}}, "structure": {"cell": {"a": 10.246, "b": 5.257, "c": 7.182, "beta": 111.27}, "sites": [["Sc", "4a", 0, 0.0037, 0], ["Ti", "4a", 0.1308, 0.4928, 0.2175], ["Ti", "4a", 0.3664, 0.0014, 0.7769], ["O", "4a", 0.0739, 0.3414, 0.9331], ["O", "4a", 0.1972, 0.1568, 0.6645], ["O", "4a", 0.3073, 0.3276, 0.3299], ["O", "4a", 0.4158, 0.1449, 0.0501], ["O", "4a", 0.493, 0.2875, 0.7489]], "relaxed_in": "r²SCAN+U (U = 1.4 eV on Ti)", "starting_structure": "a calculated one from the Alexandria database"}, "ground_state": {"method": "r²SCAN+U", "program": "dft", "energy_above_hull_meV_per_atom": 18, "magnetic_order": "ferromagnetic"}, "notes_on_the_results": {"notes": ["Where the asymmetry is near 1, Vzz's sign and axis say little.", "The remaining notes are on the crystal's structure and ground state.", "The crystal's relaxation began in space group C2/c with 16 atoms in the primitive cell, and didn't keep that symmetry.", "The electrons with a U may settle in several states, and this is the lowest that a search found in this cell."]}, "run_times": {"this_property": ["r²SCAN+U single point with electric field gradients (16 atoms, 245 k-points, spin-polarised): 45 s on 16 vCPUs (AMD EPYC)."]}}